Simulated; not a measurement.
{"formula": "Y3Te4", "space_group": "Pbam", "property": "relaxed structure and formation energy", "method": {"name": "r²SCAN+rVV10", "program": "dft", "known_error": "On compounds with a large volume per atom in our tests, it missed measured formation enthalpies by 0.06 eV per atom and volumes by 1.7% on average. Its competing phases and elements may have used any of our builds. Put on one zero, their energies agreed within 0.13 meV per atom in nine of ten, but about one magnetic run in fifty ended in another state."}, "notes": ["A learned potential took the relaxation's first steps, and DFT finished it. No distortion of lower symmetry was looked for, except any that an order of spins or orbitals brings, so the crystal may be unstable against one.", "The values with spin–orbit coupling rest on a further run, with no atom moved. All the others leave it out.", "The hull is built from a list of measured and predicted phases of these elements, in the same method. Most of those were relaxed by a learned potential and then loosely by DFT, which in a few left the potential's cell as it was.", "In our tests the cohesive energies of 22 transition metals missed by 0.4 eV per atom on average, and a compound carries its elements' errors in proportion.", "The states at the Fermi level are averaged over about 0.1 eV.", "A label such as Y1 counts that element's sites, in the structure's order.", "The formation energy is relative to hcp Y (ferromagnetic in r²SCAN+rVV10, unlike the real metal; the moments lower that metal by about 40 meV per Y atom) and trigonal Te."], "structure": {"cell": {"a": 7.231, "b": 14.933, "c": 4.339}, "sites": [["Y", "2a", 0, 0, 0], ["Y", "4h", 0.0122, 0.2495, 0.5], ["Te", "4g", 0.2376, 0.6638, 0], ["Te", "4h", 0.2415, 0.916, 0.5]], "relaxed_in": "r²SCAN+rVV10", "before_relaxation": {"source": "a calculated one from the Open Quantum Materials Database", "space_group": "Pbam", "cell": {"a": 7.295, "b": 15.001, "c": 4.36}, "sites": [["Y", "2a", 0, 0, 0], ["Y", "4h", 0.0108, 0.2495, 0.5], ["Te", "4g", 0.2395, 0.6644, 0], ["Te", "4h", 0.2404, 0.9158, 0.5]]}}, "values": {"formation_energy_eV_per_atom": -1.657, "energy_above_hull_meV_per_atom": 25, "cohesive_energy_eV_per_atom": 4.95, "band_gap_eV": 0.0, "states_at_fermi_level_per_eV_per_atom": 0.26, "unenhanced_sommerfeld_coefficient_mJ_per_K2_per_mol_of_atoms": 0.62, "density_g_per_cm3": 5.51, "volume_Å3_per_atom": 33.47, "magnetic_order": "none", "list_of_orders": [{"order": "parallel spins", "energy_meV_per_magnetic_atom": -1.9}, {"order": "no moments", "energy_meV_per_magnetic_atom": 0}], "formation_energy_with_spin_orbit_eV_per_atom": -1.647, "band_gap_with_spin_orbit_eV": 0.0, "states_at_fermi_level_with_spin_orbit_per_eV_per_atom": 0.26, "dimensions_of_bonding": 3, "is_polar": false, "nearest_neighbours_Å": {"Y–Te": 3.05}, "neighbours": {"Y1": "6 Te (4 at 3.05 and 2 at 3.10 Å) [YTe₆ octahedron]", "Y2": "6 Te at 3.06 to 3.11 Å and 2 Y at 3.62 Å [YTe₆ octahedron]", "Te1": "5 Y (3 at 3.10 and 2 at 3.11 Å)", "Te2": "4 Y (2 at 3.05, 1 at 3.06 and 1 at 3.08 Å)"}, "lowest_mixture_of_other_formulas": [{"formula": "Y5Te6", "space_group": "C2/m", "share_of_atoms": 0.524, "formation_energy_eV_per_atom": -1.663, "structure_is_from": "Alexandria"}, {"formula": "Y2Te3", "space_group": "Fddd", "share_of_atoms": 0.476, "formation_energy_eV_per_atom": -1.685, "structure_is_from": "the Materials Project"}], "energy_above_that_mixture_meV_per_atom": 17}, "notes_on_the_results": {"notes": ["Through its 6 Te, Y1 shares edges with 6 Y, and corners with 8 Y (Y–Te–Y 132 to 133°). Through its 6 Te, Y2 shares faces with 2 Y, edges with 4 Y, and corners with 8 Y (Y–Te–Y 131 to 133°).", "The crystal lies 25 meV per atom above another structure of this formula, one built by analogy with a form of Y₃Te₂Se₂, in space group C2/m. That structure has a formation energy of −1.682 eV per atom and 32.5 Å³ per atom, and is listed with 7 atoms in its primitive cell. On its own mesh of k-points, that structure's gap is zero in r²SCAN+rVV10.", "The relaxed crystal is itself among the listed phases, one from OQMD.", "This is the lowest state found from eight collinear starts. The list's distances and energies, per magnetic atom, are from rougher runs with fewer k-points, on the structure relaxed from parallel spins. The differences below zero are too small for those runs to tell, and the lowest had no final run. The atoms that count as magnetic here are 2/3 of the Y.", "Its electrons could fill whole bands, but these overlap the next by at least 1.46 eV."]}, "run_times": {"relaxation_and_ground_state": ["The learned potential PET-MAD, first guess at the structure, which DFT may not use (14 atoms): 15 s on 4 vCPUs (Intel Xeon).", "r²SCAN+rVV10 single point, 12 runs: from 12 s (14 atoms, 80 k-points, light settings) to 7.5 min (28 atoms, 40 k-points, spin-polarised, light settings) on 4 vCPUs, summing to 21 min.", "r²SCAN+rVV10 relaxation (14 atoms, 80 k-points, 5 steps): 30 s on 4 vCPUs (Intel Xeon 6975P-C).", "r²SCAN+rVV10 single point with band energies (14 atoms, 96 k-points, bands at 126 k-points): 3 s on one H100 GPU.", "r²SCAN+rVV10 single point with density of states (14 atoms, 40 k-points, 320-point k-mesh for the density of states): 85 s on 4 vCPUs (Intel Xeon Platinum 8124M).", "r²SCAN+rVV10+SOC single point with density of states (14 atoms, 40 k-points, 320-point k-mesh for the density of states): 54 s on 16 vCPUs (AMD EPYC).", "Together these used 1.8 vCPU-hours and 3 s of an H100."]}}